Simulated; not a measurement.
{"formula": "C11H6ClN4O3Re", "space_group": "P-1", "property": "spin–orbit splittings at the band edges", "method": {"name": "r²SCAN with spin–orbit coupling", "program": "dft", "known_error": "In our tests on 11 semiconductors with no atom heavier than tellurium, r²SCAN's split-off energies were typically 5% under the measured ones (in Carrier and Wei, arXiv:cond-mat/0403409), while its gaps are usually too narrow, and its spin splittings have had only one test against measurement (Sakano et al., arXiv:1205.3005)."}, "notes": ["The bands, and so the gap, were made self-consistent with spin–orbit coupling, with no atom moved.", "The crystal has an inversion, which with time reversal keeps every level twofold, so no band's spins are split.", "Coordinates of k are in the reciprocal axes of the conventional cell."], "caution": "The crystal's structure or ground state is in some doubt; see the notes after the results.", "values": {"r²SCAN_gap_without_the_coupling_eV": 1.55, "r²SCAN_gap_with_the_coupling_eV": 1.46, "valence_top_at": "Γ", "conduction_bottom_at": "near k = (0.48, −0.5, 0.23)", "valence_spin_splitting_meV": 0, "valence_spin_splitting_coefficient_α_eV_Å": 0, "conduction_spin_splitting_meV": 0, "conduction_spin_splitting_coefficient_α_eV_Å": 0}, "structure": {"cell": {"a": 6.456, "b": 6.5, "c": 14.997, "alpha": 101.08, "beta": 93.79, "gamma": 101.24}, "sites": [["Re", "2i", 0.1708, 0.226, 0.3296], ["C", "2i", 0.0234, 0.7552, 0.9508], ["C", "2i", 0.0484, 0.9355, 0.6156], ["C", "2i", 0.084, 0.2755, 0.1361], ["C", "2i", 0.0908, 0.4798, 0.3894], ["C", "2i", 0.2225, 0.8976, 0.8166], ["C", "2i", 0.2947, 0.4032, 0.7832], ["C", "2i", 0.3043, 0.3855, 0.1623], ["C", "2i", 0.3246, 0.9268, 0.9037], ["C", "2i", 0.3764, 0.2456, 0.4317], ["C", "2i", 0.4191, 0.4952, 0.7232], ["C", "2i", 0.4316, 0.4826, 0.1043], ["O", "2i", 0.0342, 0.6303, 0.4246], ["O", "2i", 0.1902, 0.0289, 0.587], ["O", "2i", 0.5055, 0.2622, 0.4908], ["N", "2i", 0.0181, 0.7983, 0.7966], ["N", "2i", 0.2257, 0.8563, 0.9711], ["N", "2i", 0.3678, 0.4157, 0.87], ["N", "2i", 0.3817, 0.3948, 0.2494], ["H", "2i", 0.0571, 0.2994, -0.0061], ["H", "2i", 0.1313, 0.3191, 0.7609], ["H", "2i", 0.306, 0.9556, 0.7631], ["H", "2i", 0.3589, 0.4814, 0.6527], ["H", "2i", 0.3673, 0.4762, 0.0349], ["H", "2i", 0.4899, 1.0101, 0.9189], ["Cl", "2i", 0.2671, 0.897, 0.2417]], "relaxed_in": "r²SCAN+rVV10", "starting_structure": "a measured one from the Crystallography Open Database"}, "ground_state": {"method": "r²SCAN+rVV10", "program": "dft", "energy_above_hull_meV_per_atom": 254, "magnetic_order": "none"}, "notes_on_the_results": {"notes": ["Without the coupling, neither edge is a threefold level that lies clear of the other bands, so no split-off energy is given.", "The remaining notes are on the crystal's structure and ground state.", "In our tests on crystals of molecules, so narrow a gap in r²SCAN+rVV10 was typically 25 to 40% narrower than HSE06's."]}, "run_times": {"this_property": ["r²SCAN single point, 2 runs (52 atoms): 11 s (18 k-points) and 16 s (72 k-points) on 16 vCPUs.", "r²SCAN single point with band energies, 3 runs (52 atoms, 18 k-points): from 11 s (bands at 15 k-points) to 17 s (bands at 79 k-points) on 16 vCPUs, summing to 42 s.", "r²SCAN+SOC single point with band energies (52 atoms, 18 k-points, with a search for the band edges over many further k-points): 33 s on 16 vCPUs (Intel Xeon).", "Together these used 27 vCPU-minutes."]}}